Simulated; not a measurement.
{"formula": "Y4CoCr3O12", "space_group": "P-1", "property": "electric field gradients and quadrupole couplings", "method": {"name": "r²SCAN+U (U = 2.3 eV on Co and 1 eV on Cr)", "program": "dft", "known_error": "In our tests on 74 crystals, none a known magnet or with a U, 83 quadrupole couplings lay typically 10% from the measured ones, but small ones can be far off, and in four salts with nearly degenerate d orbitals Fe's Mössbauer splittings were mostly 1.6 to 3 times too large."}, "notes": ["The gradients are for atoms at rest. Vzz is the tensor's principal value of largest size. A coupling is the size of eQVzz/h, for the isotope's tabulated quadrupole moment Q (Stone, IAEA, INDC(NDS)-0833, 2021). A site's number counts its element's sites in the structure's order.", "The gradients are those of the magnetic state, whose order, uneven filling of the orbitals or slight distortion can give a site a gradient or an asymmetry that the structure's symmetry forbids. Where it makes a site's atoms differ, the largest is given. An NQR line leaves out the hyperfine field of that order, which would split it.", "The remaining notes are on the crystal's structure and ground state.", "In our tests on oxides, the gap in r²SCAN with a U missed measured ones by 0.5 eV on average, and was about as often too wide as too narrow.", "r²SCAN+U can choose the wrong magnetic order, or give one to a crystal that really has none."], "caution": "Some of these results are doubtful; see the notes after them.", "values": {"sites": {"Y1": {"Vzz_1e21_V_per_m2": -7.18, "asymmetry": 0.21}, "Y2": {"Vzz_1e21_V_per_m2": -7.22, "asymmetry": 0.2}, "Co": {"Vzz_1e21_V_per_m2": -2.53, "asymmetry": 0.84, "Vzz_axis": "at 36° to its shortest bond (to O)", "isotope": "59Co", "quadrupole_coupling_size_MHz": 25.7, "highest_NQR_line_MHz": 5.08}, "Cr1": {"Vzz_1e21_V_per_m2": -1.1, "asymmetry": 0.78, "isotope": "53Cr", "quadrupole_coupling_size_MHz": 3.98, "highest_NQR_line_MHz": 2.18}, "Cr2": {"Vzz_1e21_V_per_m2": -2.55, "asymmetry": 0.5, "isotope": "53Cr", "quadrupole_coupling_size_MHz": 9.24, "highest_NQR_line_MHz": 4.81}, "Cr3": {"Vzz_1e21_V_per_m2": 0.72, "asymmetry": 0.99, "isotope": "53Cr", "quadrupole_coupling_size_MHz": 2.62, "highest_NQR_line_MHz": 1.5}, "O1": {"Vzz_1e21_V_per_m2": 7.35, "asymmetry": 0.28, "isotope": "17O", "quadrupole_coupling_size_MHz": 4.55, "highest_NQR_line_MHz": 1.34}, "O2": {"Vzz_1e21_V_per_m2": 7.14, "asymmetry": 0.15, "isotope": "17O", "quadrupole_coupling_size_MHz": 4.42, "highest_NQR_line_MHz": 1.32}, "O3": {"Vzz_1e21_V_per_m2": 4.76, "asymmetry": 0.41, "isotope": "17O", "quadrupole_coupling_size_MHz": 2.94, "highest_NQR_line_MHz": 0.856}, "O4": {"Vzz_1e21_V_per_m2": 7.37, "asymmetry": 0.13, "isotope": "17O", "quadrupole_coupling_size_MHz": 4.56, "highest_NQR_line_MHz": 1.36}, "O5": {"Vzz_1e21_V_per_m2": 4.74, "asymmetry": 0.46, "isotope": "17O", "quadrupole_coupling_size_MHz": 2.93, "highest_NQR_line_MHz": 0.847}, "O6": {"Vzz_1e21_V_per_m2": 4.67, "asymmetry": 0.23, "isotope": "17O", "quadrupole_coupling_size_MHz": 2.89, "highest_NQR_line_MHz": 0.857}}}, "structure": {"cell": {"a": 5.223, "b": 5.51, "c": 7.506, "alpha": 90.28, "beta": 90.11, "gamma": 90.1}, "sites": [["Y", "2i", 0.0164, 0.4309, 0.2478], ["Y", "2i", 0.4806, 0.9334, 0.2481], ["Co", "1a", 0, 0, 0], ["Cr", "1b", 0, 0, 0.5], ["Cr", "1e", 0.5, 0.5, 0], ["Cr", "1h", 0.5, 0.5, 0.5], ["O", "2i", 0.105, 0.9664, 0.7539], ["O", "2i", 0.1921, 0.7017, 0.0529], ["O", "2i", 0.1926, 0.6978, 0.4471], ["O", "2i", 0.3017, 0.197, 0.0531], ["O", "2i", 0.3065, 0.1976, 0.4462], ["O", "2i", 0.3969, 0.4658, 0.7505]], "relaxed_in": "r²SCAN+U (U = 2.3 eV on Co and 1 eV on Cr)", "starting_structure": "a guess, made by putting other elements into another crystal's structure, and relaxing or resizing it with learned potentials"}, "ground_state": {"method": "r²SCAN+U", "program": "dft", "energy_above_hull_meV_per_atom": 4, "magnetic_order": "ferrimagnetic"}, "notes_on_the_results": {"notes": ["By Löwdin's projections, Co's d orbitals hold 7.21 electrons, and dxy + dx²−y² − (dxz + dyz)/2 − dz² is −0.07, with z along the axis of Vzz. These counts move charge from anions to cations, so they compare only between sites with like neighbours, and to about 0.03 electron. A positive imbalance makes Vzz more positive, but uneven p orbitals, which aren't counted, often outweigh it.", "Where the asymmetry is near 1, Vzz's sign and axis say little."]}, "run_times": {"this_property": ["r²SCAN+U single point with electric field gradients (20 atoms, 192 k-points, spin-polarised): 1.9 min on 16 vCPUs (AMD EPYC).", "r²SCAN+U single point (20 atoms, 192 k-points, spin-polarised): 1.9 min on 16 vCPUs (AMD EPYC).", "Together these used 59 vCPU-minutes."]}}